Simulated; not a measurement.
{"film": "Ir", "face": "Ir(111)", "precursor": "Ir(CH2CHCH2)3", "co_reactants": ["CH3CH2OH"], "about": "A calculated cycle of thermal atomic layer deposition (ALD), in growth on one face of the film itself, so it says nothing of nucleation on another material. Its values are calculated, and use a measurement only where they say so. The precursor and the process may never have been tried, and volatility wasn't calculated. * marks an adsorbed species, (g) a gas and (s) a solid. Formulas show which atoms are joined, and no multiple bonds.", "caveat": "In rev-vdW-DF2's tests of this slab with Cl, CO and an adatom, a finer k-mesh than the energies' moved an energy of adsorption by up to 0.02 eV (1.0%), a wider cell (where the site was the same) by 0.05 eV (2.3%), and more held layers by 0.06 eV (2.9%), where the percentages are of those energies' mean size.", "series": ["Thermal ALD on Ir(111) with CH3CH2OH, in which the metal's precursor changes", "Thermal ALD on Ir(111) from Ir(CH2CHCH2)3, in which the co-reactant changes", "Thermal ALD from Ir(CH2CHCH2)3 and CH3CH2OH, in which the film or its face changes"], "conditions": "Ir(CH2CHCH2)3 at 10 Pa for 2 s, then CH3CH2OH at 100 Pa for 10 s, each followed by 5 s in vacuum.", "method": {"slab": "The slab was cut from the crystal at rev-vdW-DF2's lattice (a = 3.859 Å), and is 11.1 Å thick, with its lowest 67% of atoms held.", "dft": "Plane-wave PAW DFT in our DFT code. Each adsorbed fragment and each step was calculated alone on a slab about 11 to 14 Å wide. Learned potentials proposed poses and paths, and rev-vdW-DF2 gave the structures and the adsorbates' harmonic vibrations. r²SCAN+rVV10, optB88-vdW and RPBE are single points on those. optB88-vdW is close kin to rev-vdW-DF2, so their agreement shows little. RPBE has no dispersion, and can leave a molecule unbound on those structures, which acts as a false barrier to its landing, so its kinetics means little for bulky precursors.", "network": "The steps were listed by rule: the loss of each ligand, the scissions of small fragments, chosen transfers of H and of ligands, and the ways to volatile products. A step outside that list may be faster. A metal complex or silane that any of our cycles doses is taken only in the pose in which it lands, even where a step makes it on the face. Some have a form that is lower by 0.2 to about 2 eV, so such a step can be far too slow. A larger ligand breaks down only by the one or two routes that a rough search with the learned potential PET-MAD found easiest, and takes H in one order. That choice matters: for one Ru precursor, adding other cycles' carbon fragments cut the growth 7 to 600 times, and the precursor's own deposition thousands of times.", "rates": "Harmonic transition-state theory, on the adsorbates' own modes less a saddle's lowest, with those under 50 cm⁻¹ raised to that, and ideal gases with their full entropy. There's no tunnelling, and equivalent paths count once. Diffusion and a molecule's landing in its adsorbed state are assumed to have no barrier. An atom joins or leaves a solid, with no barrier, as a bare adatom. On a flat face a lone one usually lies well above the solid, so the last ligand may leave more easily at a real step or island. A metal atom can also do so with one of the face's O, as at a kink, and in a further run with one halogen. Either can give etching, which may or may not be real. Where DFT's layers of a compound film's own elements, or of Al or Zn, gather into islands, atoms also pass straight between those and the solids, which can speed etching as well as growth, though a step's values are a lone adatom's. Other atoms first have to leave theirs.", "simulation": "Our own mean-field rate equations, with 15 sites a nm² and nothing fitted to measurements, ran from the clean face for up to 100 cycles. Residues can go on building up for thousands, so even a growth that isn't marked as still changing may later fall, or stop. By-products never return, one with a metal, Si or B but no C or H leaves no faster than its vapour pressure in that functional allows (where it isn't also a reactant, and the calculated solids and 100 Pa of O2 can make it up; RPBE's is often many powers of ten above the others', and can give false etching), and the face keeps its structure. In a cycle, residues stay on top and block the face, and a solid that their chemical potentials favour is only noted. The precursor was also run by itself, on the steps that all its cycles on this face share, and once more with its metal's carbides, nitrides, oxides and phosphides free to grow and one atomic layer of the film within reach. Any carbon of its own can also become graphite, with no barrier, in a third such run, and in no other. In those three its own O, and its N except on a nitride, are crowded as its other fragments are. No other solid has a surface of its own, so the model can miss the growth of an oxide that ends a real window. The cycles ended sooner only where they repeated exactly, or were very slow to integrate. Any others are marked as still changing if their deposit varied by over 5% plus 0.005 atoms a nm² in the last 30, unless they swing. A swing's mean can depend on the time steps. Bare foreign adatoms that are under 1e-20 a site name no solid, unless the face also holds islands of them, or bare carbon chains.", "crowding": "A fragment's binding weakens as in DFT's layers of it, or of one with the same two or more atoms other than H, and steeply beyond the densest, which a small cell can make too sharp for a large ligand. Any other, and NH3, is raised by the layer's spreading pressure times its van der Waals footprint, and if it's volatile by at most its binding. Any attraction in DFT's layers is left out, unless single atoms gather into islands. A gas with a calculated vapour pressure counts as volatile above 1e-4 Pa, a sharp switch that can itself start or stop the growth. Only this cycle's own layers lend their curves, so another cycle on this face may crowd the same fragment differently. A molecule that may lie on top of the layer takes almost no room, so one that evaporates slowly can pile up past a layer. A metal complex's saddle is raised as its reactants are, and any other by the mean of its two sides. There are no hydrogen bonds between unlike species, so NH3 and H2O are hindered too much. In 5678 of our rev-vdW-DF2 calculations of a fragment or a saddle in a layer of another, made after this rule was chosen, the mean rise was 0.52 eV, and 0.80 eV by this rule, whose mean error was 0.50 eV (77% of the rises' mean size). 40% of those layers were of O, CO, Cl or F, and 75% on pure metals. A full layer can jam, since a step's products need their whole size in it, which can give a false lack of growth. Growth can be very sensitive to those sizes: making one residue 7% smaller cut one cycle's a hundredfold, and giving fragments that differ only in H their own sizes, in place of one, moved some onsets by over 200 K, in several functionals alike. The model also assumes that H crowds only H, that bare metal atoms crowd only each other, that a co-reactant's own O, N, halogen, Si, B, Al or Zn species crowd only each other (but for O beside a halide or oxide precursor), and that all the rest crowd each other. In DFT's layers those groups do crowd each other. The assumption stands in for a real layer's defects and for reactions on top of it, so the groups' amounts can add up to more than a real face holds. One further run has a single group. Where a layer was calculated in two cells, and its lone fragment binds more strongly in the wider one than in the narrower, that gain is left out, as is any smaller repulsion."}, "checks_against_measurements": ["This model missed our pass mark against published processes (70% of each outcome right, and temperatures within 50 K, better than guessing their median and 75% in order). So did an earlier version, whose cases guided its changes. It ran at its own doses, on flat faces, and is fitted to no case, but wasn't built blind to any. Growth counted, self-limited or not, at any temperature that the paper tried, unless one foreign solid stayed favoured. The figures are rev-vdW-DF2's. Its new cases are too few for a pass. Of 6 processes that grew the metal, it grew it in 3, but all of those are just old cases with one more dose. In 6 that grew an oxide or a nitride, it grew no metal, but nothing else either. For 7 precursors, its temperatures of decomposition were a mean 219 K from the published ones (42% of the absolute temperature; +162 K with its sign), or 120 K (23%; +40 K) if their carbon can become graphite, against 85 K for guessing their median. Many of the published ones are only upper bounds, and one is disputed. On the old cases, which are no test of the changes, it grew the metal in 19 of the 24 that did (RPBE in 4, and rev-vdW-DF2 in 2 if every adsorbate crowds every other), and wrongly in 3 of the 11 that didn't. It was off by 78 K (16%; +58 K) in 18 lowest reported temperatures of growth, against 47 K for guessing, and by 267 K (50%; +255 K) in 8 of decomposition, or 126 K (24%; +37 K) with graphite, against 86 K. Temperatures outside 50 to 650 °C count as those ends, and without graphite 9 of the 15 precursors didn't decompose below 650 °C. Most of the processes that grew the metal burn the ligands of Ru, Rh or Ir, and none confirms the model's growth from a chloride, or of a silicide or an aluminide.", "Against the tabulated enthalpies of 26 whole reactions of 12 precursors (halides, carbonyls and RuO₄), for each molecule of precursor, the mean absolute error was 1.57 eV (47% of the mean size) in rev-vdW-DF2, 1.59 (47%) in r²SCAN+rVV10, 1.94 (57%) in optB88-vdW and 1.76 (52%) in RPBE. Every one was too far uphill in every method, so the methods' spread doesn't show this error. VASP repeated three of them in all but RPBE, and was a further 0.05 to 0.36 eV uphill (2% to 13% of the error). In rev-vdW-DF2, 93 differences between them of over 0.3 eV (5.1 on average) were 15% off, and 95% had the right sign. So rev-vdW-DF2 missed our pass mark (0.5 eV and 15%). For 3 that burn two precursors' ligands, the mean absolute error was 5.53 eV (8.9% of the mean size) in rev-vdW-DF2, 4.46 (7.1%) in r²SCAN+rVV10, 5.67 (9.1%) in optB88-vdW and 4.88 (7.8%) in RPBE. So rev-vdW-DF2 missed our pass mark (the same).", "Against 15 barriers of small molecules on Ru, Rh, Ir and NiAl, derived from measurements (three are those of functionals that match molecular beams, one of them RPBE), the mean absolute error was 0.41 eV (46% of the mean size) in rev-vdW-DF2, 0.50 (55%) in r²SCAN+rVV10, 0.35 (39%) in optB88-vdW and 0.16 (18%) in RPBE. On average rev-vdW-DF2 put the 7 from the gas 0.56 eV (77%) too low, the 5 splittings on the surface 0.29 eV (31%) too low and the 3 recombinations 0.28 eV (22%) too high. In rev-vdW-DF2, 29 differences between them of over 0.2 eV (0.87 on average) were 58% off, and 86% had the right sign. So rev-vdW-DF2 missed our pass mark (0.2 eV and 25%, with differences under 50% off and 85% right in sign). RPBE met it. Trends between faces are barely tested. No measured case had a halogen, a precursor or a large ligand, or was on Mo or a silicide.", "Against 9 binding energies of H, O and small molecules on Ru, Rh and Ir, derived from measurements, the mean absolute error was 0.33 eV (29% of the mean size) in rev-vdW-DF2, 0.49 (43%) in r²SCAN+rVV10, 0.33 (29%) in optB88-vdW and 0.29 (25%) in RPBE. In rev-vdW-DF2, all of them were too strong. RPBE's error is mostly that of NH₃ and two alkanes, which it binds too weakly or not at all. In rev-vdW-DF2, 7 differences between them of over 0.2 eV (0.61 on average) were 25% off, and 100% had the right sign. So rev-vdW-DF2 missed our pass mark (0.2 eV and 25%, with differences under 50% off and 85% right in sign). Trends between faces are barely tested. No measured case had a halogen, a precursor or a large ligand, or was on Mo or a compound."], "this_network": {"fragments": 64, "steps": {"with a saddle": 94, "with an estimated top": 4}, "layers": 11}, "how_steps_are_given": "Each functional's list is the reaction energy and the barrier (electronic, in eV), and log10 of the rate constant per second at 200, 300 and 400 °C. All are for the bare face, and count from reactants that lie apart, so crowding changes them. A rate is the constant times each reactant's coverage, and a landing's is for one site at its dose's pressure. The bonds and the prefactor are rev-vdW-DF2's, and the prefactor goes with the electronic barrier at 300 °C. The lists of fastest steps rank only scissions, chosen transfers and desorption, and not additions or most other reverse steps, which may be faster.", "cycle": {"simulation": "rev-vdW-DF2's at 375 °C", "outcome": "unlimited growth, with solid C favoured", "its last cycle's balance for each Ir atom, to two figures, without traces but with side reactions, which an endless supply of gas can make huge": "Ir(CH2CHCH2)3(g) + 6.9 CH3CH2OH(g) → Ir(s) + 1.5 CH2CHOH(g) + 4.9 CH3CHO(g) + 4.7 C2H2(g) + 0.48 CO(g) + 11 H2(g)", "route": "One closed route along that cycle's net flows, for one unit of Ir. Others run beside it, so its net reaction needn't be the balance. On balance this route takes up no CH3CH2OH.", "net": {"reaction": "Ir(CH2CHCH2)3(g) → Ir(s) + 9/2 C2H2(g) + 3 H2(g)", "electronic energy, and free energy at 200, 300 and 400 °C with each gas at 1 bar, in eV": {"rev-vdW-DF2": [9.51, 3.91, 2.95, 1.97], "r²SCAN+rVV10": [10.27, 4.67, 3.71, 2.73], "optB88-vdW": [9.25, 3.65, 2.68, 1.71], "RPBE": [8.66, 3.06, 2.1, 1.12]}, "agreement": "The functionals agree on the sign at 300 °C, where they differ by up to 1.61 eV, or 56% of its mean size.", "by_other_methods": {"about": "Enthalpy at 298 K, partly from measurement. The gases and the solid's free atoms are in each method, in Gaussians, with rev-vdW-DF2's vibrations. The atoms condense by their elements' measured enthalpies of sublimation (CRC Handbook, 2000), and a compound forms from its elements in rev-vdW-DF2. It has no spin–orbit coupling, whose lowering of a heavy atom would put deposition further downhill. No rate or simulation uses it. Against the tabulated enthalpies of 12 reductions of gaseous halides and oxides by H₂, the mean absolute error was 0.46 eV (20% of the mean size) in ωB97M-V, 0.55 (23%) in ωB97M(2) and 0.35 (15%) in CCSD(T). So ωB97M-V missed our pass mark (0.5 eV and 15%). On the 26 reactions by which the slabs' methods were checked, the mean absolute error was 0.72 eV (21% of the mean size) in ωB97M-V, 0.85 (25%) in ωB97M(2) and 0.32 (9.4%) in CCSD(T). On the 3 that burn ligands, the mean absolute error was 1.68 eV (2.7% of the mean size) in ωB97M-V, 1.68 (2.7%) in ωB97M(2) and 0.32 (2.1%) in CCSD(T) (on the 1 that gave a value). No scored case had Rh or Ir.", "enthalpy_at_25_°C_eV": {"CCSD(T)": 8.36, "ωB97M-V": 8.51, "ωB97M(2)": 9.17}}}, "doses": [{"dose": "Ir(CH2CHCH2)3", "sum": "Ir(CH2CHCH2)3(g) → Ir(s) + 9/2 C2H2(g) + 3 H2(g)", "steps": [{"step": "Ir(CH2CHCH2)3(g) → Ir(CH2CHCH2)3*", "rev-vdW-DF2": [-1.47, 0.0, 3.7, 3.6, 3.6], "r²SCAN+rVV10": [-1.8, 0.0, 3.7, 3.6, 3.6], "optB88-vdW": [-1.54, 0.0, 3.7, 3.6, 3.6], "RPBE": [0.05, 0.05, -2.1, -1.9, -1.8]}, {"step": "Ir(CH2CHCH2)3* → Ir(CH2CHCH2)2* + CH2CHCH2*", "note": "Its top isn't a converged saddle, but is held where a learned potential's was.", "rev-vdW-DF2": [-3.04, 0.26, 10.5, 10.9, 11.2], "r²SCAN+rVV10": [-3.44, 0.1, 12.3, 12.3, 12.4], "optB88-vdW": [-2.91, 0.38, 9.3, 9.9, 10.3], "RPBE": [-2.09, 1.09, 1.7, 3.6, 5.0], "log10_prefactor": 13.2}, {"step": "Ir(CH2CHCH2)2* → Ir(CH2CHCH2)(CH2CHCH)* + H*", "rev-vdW-DF2": [-0.34, 0.4, 9.6, 10.1, 10.5], "r²SCAN+rVV10": [-0.47, 0.34, 10.3, 10.7, 11.0], "optB88-vdW": [-0.29, 0.51, 8.4, 9.2, 9.7], "RPBE": [-0.25, 0.5, 8.5, 9.2, 9.8], "bonds_at_the_saddle": "C–H 1.48 Å", "log10_prefactor": 13.7}, {"step": "Ir(CH2CHCH2)(CH2CHCH)* → Ir(CH2CHCH2)* + CH2CHCH*", "rev-vdW-DF2": [0.07, 0.47, 8.6, 9.5, 10.1], "r²SCAN+rVV10": [0.1, 0.56, 7.7, 8.7, 9.5], "optB88-vdW": [0.12, 0.48, 8.5, 9.4, 10.1], "RPBE": [-0.21, 0.3, 10.5, 11.1, 11.5], "bonds_at_the_saddle": "Ir–C 2.75 Å", "log10_prefactor": 13.7}, {"step": "Ir(CH2CHCH2)* → Ir(CH2CHCH)* + H*", "rev-vdW-DF2": [0.27, 0.88, 4.0, 5.5, 6.5], "r²SCAN+rVV10": [0.2, 0.84, 4.5, 5.8, 6.8], "optB88-vdW": [0.33, 0.98, 3.0, 4.6, 5.7], "RPBE": [0.59, 1.18, 0.8, 2.8, 4.2], "bonds_at_the_saddle": "C–H 1.45 Å", "log10_prefactor": 13.2}, {"step": "Ir(CH2CHCH)* → Ir* + CH2CHCH*", "rev-vdW-DF2": [0.17, 0.84, 3.4, 4.9, 6.0], "r²SCAN+rVV10": [0.16, 0.88, 3.0, 4.6, 5.7], "optB88-vdW": [0.22, 0.88, 3.0, 4.6, 5.7], "RPBE": [0.46, 1.17, 0.0, 2.1, 3.6], "bonds_at_the_saddle": "Ir–C 2.78 Å", "log10_prefactor": 12.3}, {"step": "CH2CHCH2* → CH2CCH2* + H*", "rev-vdW-DF2": [-0.05, 0.4, 9.6, 10.1, 10.5], "r²SCAN+rVV10": [-0.11, 0.35, 10.1, 10.6, 10.9], "optB88-vdW": [0.02, 0.51, 8.5, 9.2, 9.7], "RPBE": [0.02, 0.49, 8.7, 9.4, 9.8], "bonds_at_the_saddle": "C–H 1.49 Å", "log10_prefactor": 13.6}, {"step": "CH2CCH2* → CH2CCH* + H*", "rev-vdW-DF2": [-0.16, 0.41, 9.6, 10.2, 10.6], "r²SCAN+rVV10": [-0.2, 0.37, 10.0, 10.5, 10.8], "optB88-vdW": [-0.1, 0.5, 8.6, 9.3, 9.8], "RPBE": [-0.1, 0.47, 8.9, 9.6, 10.1], "bonds_at_the_saddle": "C–H 1.45 Å", "log10_prefactor": 13.7}, {"step": "CH2CHCH* → CH2CHC* + H*", "times": "2", "rev-vdW-DF2": [-0.2, 0.31, 10.7, 11.1, 11.4], "r²SCAN+rVV10": [-0.25, 0.27, 11.2, 11.5, 11.8], "optB88-vdW": [-0.16, 0.38, 10.0, 10.6, 11.0], "RPBE": [-0.17, 0.35, 10.4, 10.9, 11.2], "bonds_at_the_saddle": "C–H 1.50 Å", "log10_prefactor": 13.9}, {"step": "CH2CCH* → CH2C* + CH*", "rev-vdW-DF2": [-0.63, 0.81, 4.8, 6.3, 7.3], "r²SCAN+rVV10": [-0.77, 0.75, 5.4, 6.8, 7.7], "optB88-vdW": [-0.58, 0.85, 4.3, 5.9, 7.0], "RPBE": [-0.63, 0.81, 4.8, 6.3, 7.3], "bonds_at_the_saddle": "C–C 2.22 Å", "log10_prefactor": 13.4}, {"step": "CH2CHC* → CHCHC* + H*", "times": "2", "rev-vdW-DF2": [0.11, 0.71, 6.8, 7.9, 8.7], "r²SCAN+rVV10": [0.0, 0.63, 7.6, 8.6, 9.3], "optB88-vdW": [0.18, 0.81, 5.6, 7.0, 7.9], "RPBE": [0.2, 0.8, 5.8, 7.1, 8.0], "bonds_at_the_saddle": "C–H 1.46 Å", "log10_prefactor": 14.1}, {"step": "CHCHC* → CHC* + CH*", "times": "2", "rev-vdW-DF2": [0.0, 1.27, 0.6, 2.9, 4.5], "r²SCAN+rVV10": [-0.08, 1.32, 0.2, 2.5, 4.1], "optB88-vdW": [0.05, 1.3, 0.4, 2.7, 4.3], "RPBE": [0.01, 1.29, 0.5, 2.8, 4.4], "bonds_at_the_saddle": "C–C 2.00 Å", "log10_prefactor": 14.1}, {"step": "CH2C* → CHC* + H*", "rev-vdW-DF2": [0.66, 1.44, -0.1, 2.3, 4.0], "r²SCAN+rVV10": [0.58, 1.46, -0.4, 2.0, 3.8], "optB88-vdW": [0.72, 1.5, -0.8, 1.7, 3.5], "RPBE": [0.75, 1.55, -1.3, 1.3, 3.1], "bonds_at_the_saddle": "C–H 1.60 Å", "log10_prefactor": 14.9}, {"step": "CHC* → CH* + C*", "times": "3", "rev-vdW-DF2": [-0.72, 0.72, 5.1, 6.4, 7.3], "r²SCAN+rVV10": [-0.79, 0.73, 5.1, 6.4, 7.3], "optB88-vdW": [-0.68, 0.74, 5.0, 6.3, 7.2], "RPBE": [-0.65, 0.76, 4.8, 6.1, 7.1], "bonds_at_the_saddle": "C–C 2.29 Å", "log10_prefactor": 12.8}, {"step": "C* + H* → CH*", "times": "3", "rev-vdW-DF2": [-0.47, 0.63, 6.5, 7.6, 8.4], "r²SCAN+rVV10": [-0.37, 0.68, 6.0, 7.2, 8.1], "optB88-vdW": [-0.5, 0.66, 6.2, 7.3, 8.2], "RPBE": [-0.54, 0.62, 6.6, 7.7, 8.5], "bonds_at_the_saddle": "C–H 1.53 Å", "log10_prefactor": 13.2}, {"step": "2 CH* → C2H2*", "times": "9/2", "rev-vdW-DF2": [0.63, 1.26, -0.6, 1.8, 3.5], "r²SCAN+rVV10": [0.71, 1.31, -1.2, 1.3, 3.0], "optB88-vdW": [0.56, 1.23, -0.3, 2.0, 3.6], "RPBE": [0.58, 1.23, -0.3, 2.0, 3.6], "bonds_at_the_saddle": "C–C 2.33 Å", "log10_prefactor": 12.9}, {"step": "C2H2* → C2H2(g)", "times": "9/2", "rev-vdW-DF2": [3.06, 3.06, -14.7, -9.2, -5.3], "r²SCAN+rVV10": [3.38, 3.38, -18.1, -12.0, -7.7], "optB88-vdW": [2.89, 2.89, -13.0, -7.7, -4.0], "RPBE": [2.31, 2.31, -6.8, -2.6, 0.3], "log10_prefactor": 17.7}, {"step": "2 H* → H2*", "times": "3", "rev-vdW-DF2": [0.96, 1.01, 4.0, 6.0, 7.3], "r²SCAN+rVV10": [1.18, 1.19, 2.2, 4.4, 6.0], "optB88-vdW": [0.88, 0.95, 4.7, 6.5, 7.8], "RPBE": [0.77, 0.93, 4.9, 6.7, 7.9], "bonds_at_the_saddle": "H–H 0.76 Å", "log10_prefactor": 14.9}, {"step": "H2* → H2(g)", "times": "3", "rev-vdW-DF2": [0.05, 0.05, 11.1, 11.0, 11.0], "r²SCAN+rVV10": [0.06, 0.06, 11.0, 10.9, 10.9], "optB88-vdW": [0.06, 0.06, 11.0, 10.9, 10.9], "RPBE": [-0.02, 0.0, 11.8, 11.6, 11.5], "log10_prefactor": 11.4}, {"step": "Ir* → Ir(s)", "reaction_energy_eV": {"rev-vdW-DF2": -1.83, "r²SCAN+rVV10": -1.93, "optB88-vdW": -1.73, "RPBE": -1.72}}]}]}, "competing_reactions": {"fastest_steps_of_each_reactant_and_ligand": {"Ir(CH2CHCH2)3*": [{"step": "Ir(CH2CHCH2)3* → Ir(CH2CHCH2)2* + CH2CHCH2*", "values": "as above"}, {"step": "Ir(CH2CHCH2)3* → Ir(CH2CHCH2)2(CH2CCH2)* + H*", "rev-vdW-DF2": [-2.81, 0.48, 9.4, 10.1, 10.7], "r²SCAN+rVV10": [-3.15, 0.42, 10.0, 10.6, 11.1], "optB88-vdW": [-2.63, 0.5, 9.1, 9.9, 10.5], "RPBE": [-1.61, 0.49, 9.2, 10.0, 10.5], "bonds_at_the_saddle": "C–H 1.83 Å", "log10_prefactor": 14.3}, {"step": "Ir(CH2CHCH2)3* → Ir(CH2CHCH2)2(CH2CHCH)* + H*", "rev-vdW-DF2": [-2.65, 0.33, 9.6, 10.1, 10.5], "r²SCAN+rVV10": [-3.02, 0.24, 10.6, 10.9, 11.2], "optB88-vdW": [-2.44, 0.4, 8.8, 9.5, 10.0], "RPBE": [-1.4, 0.85, 4.1, 5.6, 6.6], "bonds_at_the_saddle": "C–H 1.40 Å", "log10_prefactor": 13.0}, {"step": "Ir(CH2CHCH2)3* → Ir(CH2CHCH2)3(g)", "rev-vdW-DF2": [1.47, 1.47, 2.5, 5.2, 7.1], "r²SCAN+rVV10": [1.8, 1.8, -1.0, 2.3, 4.6], "optB88-vdW": [1.54, 1.54, 1.8, 4.6, 6.6], "RPBE": [-0.05, 0.0, 13.0, 13.1, 13.1], "log10_prefactor": 18.1}], "CH3CH2OH*": [{"step": "CH3CH2OH* → CH3CH2OH(g)", "rev-vdW-DF2": [0.79, 0.79, 8.8, 10.1, 11.0], "r²SCAN+rVV10": [1.0, 1.0, 6.5, 8.3, 9.4], "optB88-vdW": [0.83, 0.83, 8.4, 9.8, 10.7], "RPBE": [-0.04, 0.0, 13.0, 13.1, 13.1], "log10_prefactor": 17.0}, {"step": "CH3CH2OH* → CH3CHOH* + H*", "rev-vdW-DF2": [-0.24, 0.66, 7.6, 8.6, 9.4], "r²SCAN+rVV10": [-0.35, 0.7, 7.2, 8.3, 9.1], "optB88-vdW": [-0.18, 0.75, 6.7, 7.9, 8.7], "RPBE": [0.0, 0.69, 7.4, 8.5, 9.2], "bonds_at_the_saddle": "C–H 1.60 Å", "log10_prefactor": 14.5}, {"step": "CH3CH2OH* → CH3CH2O* + H*", "rev-vdW-DF2": [0.1, 0.71, 7.0, 7.9, 8.6], "r²SCAN+rVV10": [0.02, 0.77, 6.2, 7.3, 8.1], "optB88-vdW": [0.11, 0.75, 6.5, 7.6, 8.3], "RPBE": [0.3, 0.74, 6.6, 7.6, 8.4], "bonds_at_the_saddle": "O–H 1.45 Å", "log10_prefactor": 14.1}], "CH2CHCH2*": [{"step": "CH2CHCH2* → CH2CCH2* + H*", "values": "as above"}, {"step": "CH2CHCH2* → CH2CHCH* + H*", "rev-vdW-DF2": [-0.1, 0.47, 8.6, 9.2, 9.7], "r²SCAN+rVV10": [-0.18, 0.43, 9.0, 9.6, 10.0], "optB88-vdW": [-0.02, 0.59, 7.3, 8.2, 8.8], "RPBE": [-0.01, 0.57, 7.5, 8.3, 8.9], "bonds_at_the_saddle": "C–H 1.47 Å", "log10_prefactor": 13.3}]}, "the_precursor_alone": {"about": "One dose and purge of the precursor on the clean face at 400 °C, in rev-vdW-DF2's simulation.", "gases_given_off_less_taken_up_per_nm2": {"H2(g)": 6.5, "Ir(CH2CHCH2)3(g)": -1.4, "C2H2(g)": 1.1}, "left_on_each_nm2": {"CHCHC*": 2.8, "C*": 0.86, "CH*": 0.49, "C2*": 0.38, "CHC*": 0.086}, "one_of_its_routes": "Ir(CH2CHCH2)3(g) → Ir(s) + 3 CHCHC* + 9/2 H2(g)", "steps": [{"step": "Ir(CH2CHCH2)3(g) → Ir(CH2CHCH2)3*", "values": "as above"}, {"step": "Ir(CH2CHCH2)3* → Ir(CH2CHCH2)2* + CH2CHCH2*", "values": "as above"}, {"step": "Ir(CH2CHCH2)2* → Ir(CH2CHCH2)(CH2CHCH)* + H*", "values": "as above"}, {"step": "Ir(CH2CHCH2)(CH2CHCH)* → Ir(CH2CHCH2)* + CH2CHCH*", "values": "as above"}, {"step": "Ir(CH2CHCH2)* → Ir(CH2CHCH)* + H*", "values": "as above"}, {"step": "Ir(CH2CHCH)* → Ir* + CH2CHCH*", "values": "as above"}, {"step": "CH2CHCH2* → CH2CCH2* + H*", "values": "as above"}, {"step": "CH2CCH2* → CH2CCH* + H*", "values": "as above"}, {"step": "CH2CHCH* → CH2CHC* + H*", "times": "2", "values": "as above"}, {"step": "CH2CCH* → CH2C* + CH*", "values": "as above"}, {"step": "CH2CHC* → CHCHC* + H*", "times": "2", "values": "as above"}, {"step": "CH2C* → CHC* + H*", "values": "as above"}, {"step": "CHC* + CH* → CHCHC*", "rev-vdW-DF2": [0.0, 1.27, -0.5, 1.8, 3.4], "r²SCAN+rVV10": [0.08, 1.4, -1.9, 0.7, 2.5], "optB88-vdW": [-0.05, 1.25, -0.3, 2.0, 3.6], "RPBE": [-0.01, 1.27, -0.6, 1.8, 3.4], "bonds_at_the_saddle": "C–C 2.00 Å", "log10_prefactor": 13.0}, {"step": "2 H* → H2*", "times": "9/2", "values": "as above"}, {"step": "H2* → H2(g)", "times": "9/2", "values": "as above"}, {"step": "Ir* → Ir(s)", "values": "as above"}]}, "by_thermodynamics": {"about": "Each reactant's most favourable overall reaction by itself or with the film, whatever its rate, among the calculated solids and this network's gases, by rev-vdW-DF2's free energy at 300 °C.", "Ir(CH2CHCH2)3": {"reaction": "Ir(CH2CHCH2)3(g) → Ir(s) + 21/4 C(s) + 15/4 CH4(g)", "electronic energy, and free energy at 200, 300 and 400 °C with each gas at 1 bar, in eV": {"rev-vdW-DF2": [-5.59, -7.32, -7.64, -7.96], "r²SCAN+rVV10": [-5.74, -7.47, -7.79, -8.11], "optB88-vdW": [-5.63, -7.36, -7.69, -8.0], "RPBE": [-5.03, -6.76, -7.09, -7.4]}, "agreement": "The functionals agree on the sign at 300 °C, where they differ by up to 0.70 eV, or 9% of its mean size."}, "CH3CH2OH": {"reaction": "CH3CH2OH(g) → 1/2 CO2(g) + 3/2 CH4(g)", "electronic energy, and free energy at 200, 300 and 400 °C with each gas at 1 bar, in eV": {"rev-vdW-DF2": [-0.68, -1.36, -1.48, -1.6], "r²SCAN+rVV10": [-0.68, -1.36, -1.48, -1.6], "optB88-vdW": [-0.71, -1.4, -1.52, -1.63], "RPBE": [-0.92, -1.61, -1.72, -1.84]}, "agreement": "The functionals agree on the sign at 300 °C, where they differ by up to 0.24 eV, or 15% of its mean size."}}, "decomposition_in_the_gas": {"method": "Single points in Gaussian bases in our DFT code, on PBE0-D3(BJ) structures, for the single steps that a search with the learned potential OrbMol-v2 found likeliest. Saddles have transition-state theory's rates, and bonds that break without one a ceiling, from rejoining at every collision. The rates are for 10 Pa of the vapour in 100 Pa of N2, and are forward ones alone, so less is lost where the products rejoin. Surfaces, chains and routes of several steps aren't counted, and can be far faster. Against 5 measured rates of silanes' and aluminium alkyls' eliminations at high pressure, the rates were off by a mean factor of 18.1 in ωB97M-V, 19.8 in PBE0-D3(BJ) and 86.0 in r²SCAN-D4. As free-energy barriers, in ωB97M-V, 8 differences between them of over 0.2 eV (0.68 on average) were 29% off, and 100% had the right sign. So ωB97M-V missed our pass mark (tenfold, with differences under 50% off and 85% right in sign). No transition metal's rate was checked, nor the slowing at low pressure. These rates aren't in the simulation.", "Ir(CH2CHCH2)3": {"no_result": "It isn't given here."}, "CH3CH2OH": {"fastest_at_400_°C": "CH3CH2OH → C2H4 + H2O", "log10 of the calculated channels' forward rate per second at 200, 300 and 400 °C": {"ωB97M-V": [-16.4, -11.2, -7.5], "PBE0-D3(BJ)": [-16.1, -10.9, -7.2], "r²SCAN-D4": [-14.7, -9.7, -6.2], "ωB97M(2)": [-16.9, -11.6, -7.8], "CCSD(T)": [-17.1, -11.8, -7.9]}}}}, "simulated_growth": {"about": "Simulated every 25 °C. Growth is the metal's atoms a nm² in the last cycle, and counts from 0.15. It's unlimited, as in chemical vapour deposition, if it's over 30 or if a dose of the precursor by itself still deposits over a quarter as much after 200 to 1,900 s of it, on the shared steps, which lack any traps or routes that this cycle's add. That deposit may then still be changing, by tenfold or more. What one reactant deposits otherwise is named at about that share, and etching is a net loss of the metal. Such rates assume an endless supply of gas. Self-limited growth needn't be saturated, since the cycle may clear the residues that stop a reactant by itself. A window is where growth is self-limited, the metal's share of the deposit is within 9 at.% of the film's, the precursor doesn't go on depositing with its residues, and no foreign solid is named. One is named only if it's favoured at the end of every dose (in unlimited growth, of the precursor's), among the elements and the incomplete set of compounds, nearly all binary, that were calculated. The face also has to hold over one atom a nm² of each of its foreign elements, even if only in whole ligands, so a solid may be favoured within a window too. Of several, the one that gains most for each of its atoms is named, though another may be more stable. All four functionals put every checked deposition from a halide, a carbonyl or RuO4 too far uphill, by about half of its enthalpy's mean size, so a lack of growth, or etching, may be false even where they agree.", "doubt": "As the precursor lands, a ligand already lets go of much of its hold on the metal, so its binding includes that, and its first barriers aren't those of the whole molecule. Whether a search finds such a form is partly chance, and can make similar precursors' binding differ by over 2 eV. The precursor's carbon has no sink in the model's main runs, so any that stays shuts the face, and limits the growth by assumption. A lack of deposition by the precursor alone, or a window's upper end, is therefore no sign that it's stable. In the other limit, if its carbon can also become graphite with no barrier, which may be too easy, the precursor alone first goes on depositing at 200 °C in rev-vdW-DF2. Only bare C atoms and chains become graphite, so any other fragments can jam the face, and delay that by over 100 K.", "rev-vdW-DF2": {"outcomes": {"50 to 350 °C": "no growth of Ir, with solid C favoured", "375 to 650 °C": "unlimited growth, with solid C favoured"}, "°C": [100, 150, 200, 250, 300, 350, 400], "Ir in a cycle": [0, 0, 0.0095, 0.019, 0.037, 0.1, 0.29], "Ir from the precursor alone, with no sink for its carbon": [0, 0, 0.0084, 0.017, 0.035, 0.084, 0.23], "Ir from the precursor alone, if its residues can form solids, and its carbon graphite, with no barrier": [0, 0, 2.0, 4.4, 37, 570, 6700], "C left in broken ligands by its first dose": [9.0, 12, 12, 12, 12, 11, 10], "at_350_°C_where_the_cycles_give_no_growth": {"left_on_each_nm2": {"CHCHC*": 3.4, "CH*": 0.56, "C*": 0.29, "C2*": 0.072}, "most_limiting_step": "Ir(CH2CHCH2)3* → Ir(CH2CHCH2)2* + CH2CHCH2*, in the dose and purge of Ir(CH2CHCH2)3. Its barrier on the bare face is 0.26 eV. Made ten times faster both ways, it raises the growth a few cycles later from 0.1 to 0.4, the most of 37 tried that pile up no residue. Over the last 20 of 200 more cycles the mean growth is 0.4 with that haste, and 0.1 without."}}, "r²SCAN+rVV10": {"outcomes": {"50 to 275 °C": "no growth of Ir, with solid C favoured", "300 to 650 °C": "unlimited growth, with solid C favoured"}, "°C": [100, 150, 200, 250, 300, 350, 400], "Ir in a cycle": [0, 0, 0.0057, 0.034, 0.21, 0.71, 1.1], "Ir from the precursor alone, with no sink for its carbon": [0.028, 0, 0, 0.026, 0.2, 0.69, 1.1], "Ir from the precursor alone, if its residues can form solids, and its carbon graphite, with no barrier": [0.028, 0, 0, 1.7, 4.9, 49, 570], "C left in broken ligands by its first dose": [8.7, 12, 13, 12, 12, 12, 12], "at_275_°C_where_the_cycles_give_no_growth": {"left_on_each_nm2": {"CHCHC*": 4.0, "CH*": 0.52}, "most_limiting_step": "C2H2* → C2H2(g), in the dose and purge of Ir(CH2CHCH2)3. Its barrier on the bare face is 3.38 eV. Made ten times faster both ways, it raises the growth a few cycles later from 0.068 to 0.19, the most of 21 tried that pile up no residue. Over the last 20 of 200 more cycles the mean growth is 0.19 with that haste, and 0.068 without."}}, "optB88-vdW": {"outcomes": {"50 to 325 °C": "no growth of Ir, with solid C favoured", "350 to 650 °C": "unlimited growth, with solid C favoured"}, "°C": [100, 150, 200, 250, 300, 350, 400], "Ir in a cycle": [0, 0, 0, 0.011, 0.044, 0.19, 0.69], "Ir from the precursor alone, with no sink for its carbon": [0, 0, 0, 0.0094, 0.035, 0.14, 0.59], "Ir from the precursor alone, if its residues can form solids, and its carbon graphite, with no barrier": [0, 0.0062, 0.85, 4.1, 30, 450, 5000], "C left in broken ligands by its first dose": [8.8, 12, 12, 12, 12, 11, 9.3], "at_325_°C_where_the_cycles_give_no_growth": {"left_on_each_nm2": {"CHCHC*": 3.4, "CH*": 0.49, "C*": 0.25}, "most_limiting_step": "C2H2* → C2H2(g), in the dose and purge of Ir(CH2CHCH2)3. Its barrier on the bare face is 2.89 eV. Made ten times faster both ways, it raises the growth a few cycles later from 0.093 to 0.28, the most of 32 tried that pile up no residue. Over the last 20 of 200 more cycles the mean growth is 0.28 with that haste, and 0.093 without."}}, "RPBE": {"outcomes": {"50 to 300 °C": "no growth of Ir", "325 to 650 °C": "no growth of Ir, with solid C favoured"}, "°C": [100, 150, 200, 250, 300, 350, 400], "Ir in a cycle": [0, 0, 0, 0, 0, 0, 0], "Ir from the precursor alone, with no sink for its carbon": [0, 0, 0, 0, 0, 0, 0], "Ir from the precursor alone, if its residues can form solids, and its carbon graphite, with no barrier": [0, 0, 0, 0, 0, 0, 0], "C left in broken ligands by its first dose": [0, 0, 0, 0, 0, 0.0058, 0.012], "at_400_°C_where_the_cycles_give_no_growth": {"left_on_each_nm2": {"C*": 1.7}, "most_limiting_step": "The face is still slowly filling with C, of which the doses remove less than they bring."}}, "rev-vdW-DF2, if every adsorbate crowds every other": {"50 to 325 °C": "no growth of Ir, with solid C favoured", "350 to 650 °C": "unlimited growth, with solid C favoured"}}, "one_simulated_cycle": {"about": "Cycle 3 of rev-vdW-DF2's simulation at 375 °C, on each nm². Only the largest amounts are given.", "doses": [{"dose": "Ir(CH2CHCH2)3", "gases_given_off_less_taken_up": {"C2H2(g)": 0.6, "H2(g)": 0.52, "Ir(CH2CHCH2)3(g)": -0.17}, "left_after_its_purge": {"CHCHC*": 3.2, "CH*": 0.5, "C*": 0.44, "C2*": 0.18, "CHC*": 0.063}}, {"dose": "CH3CH2OH", "gases_given_off_less_taken_up": {"H2(g)": 1.3, "CH3CH2OH(g)": -1.2, "CH3CHO(g)": 0.85, "CH2CHOH(g)": 0.25, "C2H2(g)": 0.21, "CO(g)": 0.083}, "left_after_its_purge": {"CHCHC*": 3.0, "C*": 0.64, "CH*": 0.56, "C2*": 0.17, "CHC*": 0.062}}]}, "simulated_window_up_to_400_°C": {"rev-vdW-DF2": "none", "r²SCAN+rVV10": "none", "optB88-vdW": "none", "RPBE": "none", "agreement": "No functional has one.", "rev-vdW-DF2, if every adsorbate crowds every other": "none"}}